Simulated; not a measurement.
{"material": "amorphous SiO₂/largely crystalline HfO₂ with an oxide layer of Ac", "family": "dipole layers between amorphous silica and largely crystalline hafnia", "design": {"dopant": "Ac", "codopant": null, "share": 50}, "added_cations_1e14_per_cm2": {"Ac": 7.26}, "method": "Learned potentials made this structure. NEP89 quenched the two films, and PET-MAD relaxed them, and then, with every mass set to 25 u, melted the middle of the stack at 5000 K, held it at 3200 K for 4.5 ps, cooled it to 1400 K in 9 ps and then to 100 K, and relaxed it. r²SCAN at 500 eV (PAW, Γ point, dipole correction) then relaxed it for up to 12 steps, towards 0.12 eV/Å. Atoms tagged 0 stayed where the potentials put them, and those tagged 2 moved as one body. The undoped stacks' and crystalline oxides' values were calculated beforehand in the DFT code, with the same PAW files. A threshold shift is the vacuum step of a blank, which is the same stack with a layer of HfO₂, less this stack's.", "check_against_measurements": "This method missed its check: for six elements, differences between mean shifts were 0.32 V off, where 0.25 was allowed and predicting no change gives 0.44. That supports a large change's direction, and not its size. The other quantities are unchecked. No measured shift was compared for Ac.", "limits": "There is no silicon channel, gate metal or fixed charge, and the layer was put at the interface by hand. The potentials have no explicit long-range electrostatics. PET-MAD's energies favour large dipoles more than r²SCAN's do, so it probably exaggerates differences between layers. The slab's free faces can set its gap. The melt's height is fixed by an assumed volume for each oxide, which the added thickness mostly repeats.", "note": "This is one small glass. Its step scatters from glass to glass by 0.6 to 1.2 V, depending on the layer, so only the mean of many is a prediction. A state's shares are as the DFT code divides it among the atoms, and another division would give other shares.", "zero_of_the_shifts": "The blank only adds HfO₂ to HfO₂, which should shift nothing, yet its vacuum step lies 0.26 ± 0.05 V from that of the stack with no layer, for an unknown cause. So the zero of these shifts is unsure by about that much, and those from the blank were mostly more negative than the measured ones.", "threshold_shift_of_all_cells_V": {"mean": -0.705, "standard_error": 0.076, "cells": 128, "mean_from_the_stack_with_no_layer": -0.44}, "r2SCAN": {"vacuum_step_hafnia_less_silica_eV": -1.951, "slab_gap_eV": 3.899, "highest_filled_state_shares": {"O": 0.93, "Si": 0.03, "Hf": 0.0, "Ac": 0.03}, "lowest_empty_state_shares": {"O": 0.4, "Si": 0.0, "Hf": 0.59, "Ac": 0.01}, "threshold_shift_V": 0.271, "largest_force_left_eV_per_angstrom": 0.751, "dopants": {"Ac": {"effective_coordination_number": 5.23, "oxygen_bond_angstrom": 2.517, "share_of_its_oxygens_on_Si": 0.6, "share_of_its_oxygens_on_Hf": 0.51}}, "Si_O_Si_bridges": 37, "oxygens_on_one_Si": 22, "O_O_bonds": 0}, "structure_from_the_learned_potentials": {"cell_angstrom": [10.5, 10.5, 30.0], "elements": "O O Si O O Si O Si Si O O O Si O O O O O O O O O O Si O O O O O Si Si O Si Si O O O O Si O O O O Si Si O Si Si Si O O Si Si O Si O O O Si O O O Si O Si O O Si O O O Si O O Hf O O O Hf O Hf O O O O O O Hf O O Hf O O O O O Hf O Hf O Hf O Hf O Hf Hf O Hf Hf Hf O Hf O O Hf O O Hf O Hf O Hf O O O O O O O O Hf Hf O Hf O O O O Hf O Hf O O O O O Ac Ac O O Ac O Ac Ac Ac O O O Ac O O Ac O O", "tags": "10111001000001111011110001100110010111100010001010000010110100100001101012122121121112211211112112221122221222212121212211221221111211122221121211111111111111111111", "positions_angstrom": [[7.381, 0.818, 14.051], [4.267, 9.809, 8.989], [7.07, 5.248, 13.073], [10.296, 3.191, 13.989], [9.088, 10.29, 10.808], [1.011, 0.326, 6.942], [6.202, 9.382, 7.069], [6.291, 0.657, 12.857], [4.406, 6.244, 7.411], [1.91, 1.123, 5.841], [3.037, 5.492, 7.802], [6.726, 3.792, 5.381], [10.164, 8.204, 6.829], [1.151, 6.371, 10.142], [0.304, 8.9, 12.338], [5.738, 9.671, 12.632], [8.496, 4.646, 12.681], [7.624, 4.59, 7.799], [9.3, 2.226, 11.831], [8.222, 8.491, 12.594], [4.99, 1.622, 13.136], [6.102, 4.091, 13.782], [8.337, 10.475, 8.059], [10.288, 6.881, 9.371], [7.386, 8.302, 9.108], [1.984, 3.941, 9.581], [2.283, 9.365, 10.647], [5.408, 3.419, 7.663], [9.9, 5.67, 8.365], [5.632, 9.902, 17.039], [1.888, 9.372, 12.24], [10.489, 1.35, 7.648], [3.357, 1.663, 6.367], [1.586, 4.959, 10.799], [8.288, 2.269, 6.728], [0.069, 8.693, 16.304], [2.862, 4.988, 11.796], [8.773, 6.884, 16.971], [9.389, 8.821, 11.536], [9.252, 4.658, 5.877], [2.946, 2.609, 7.648], [0.332, 9.541, 6.216], [2.772, 8.24, 12.994], [2.288, 4.052, 7.977], [7.985, 3.82, 6.409], [8.599, 2.178, 9.363], [8.469, 1.317, 10.802], [4.647, 9.438, 7.448], [2.81, 10.412, 9.525], [0.233, 6.815, 6.194], [1.908, 10.267, 8.166], [6.268, 4.406, 8.652], [8.918, 1.454, 7.966], [4.84, 5.424, 6.045], [0.353, 10.118, 17.056], [10.433, 8.205, 8.443], [4.54, 5.601, 15.428], [6.222, 3.834, 10.119], [7.622, 9.087, 7.723], [9.402, 7.463, 10.604], [4.16, 0.255, 6.595], [5.475, 5.844, 8.619], [9.732, 3.593, 12.533], [4.175, 7.852, 7.201], [10.364, 5.351, 6.833], [8.543, 8.26, 6.67], [1.026, 4.237, 6.976], [5.975, 4.954, 15.214], [4.936, 0.843, 16.733], [4.233, 2.712, 5.451], [6.925, 1.202, 11.374], [5.255, 3.833, 6.066], [1.425, 0.523, 16.336], [6.754, 0.821, 24.558], [6.638, 2.802, 20.384], [6.757, 4.32, 24.568], [1.503, 0.819, 24.559], [8.347, 9.033, 19.673], [2.798, 9.561, 24.19], [2.464, 3.316, 15.555], [9.832, 3.978, 18.748], [9.524, 2.568, 22.799], [5.433, 0.852, 20.923], [6.296, 4.029, 16.475], [1.013, 4.678, 17.626], [9.195, 7.82, 24.611], [6.802, 6.067, 22.607], [1.494, 2.268, 20.474], [7.826, 1.098, 20.164], [6.799, 9.57, 22.601], [1.219, 6.167, 20.392], [0.292, 0.588, 20.975], [2.989, 7.596, 20.793], [5.784, 9.927, 18.689], [6.803, 2.577, 22.605], [1.621, 7.331, 18.7], [0.525, 3.812, 15.727], [1.551, 6.065, 22.607], [2.801, 2.564, 24.192], [6.755, 7.822, 24.56], [4.143, 0.879, 19.246], [5.429, 2.503, 18.866], [8.05, 9.567, 24.185], [4.271, 9.563, 22.799], [0.137, 0.818, 23.085], [8.051, 2.566, 24.189], [2.792, 0.652, 20.749], [8.051, 6.067, 24.192], [2.799, 6.062, 24.194], [0.136, 7.817, 23.086], [3.944, 7.814, 24.617], [0.371, 6.739, 17.13], [3.949, 4.313, 24.619], [5.484, 4.44, 20.953], [5.385, 7.815, 23.089], [0.355, 7.921, 21.0], [4.273, 6.065, 22.806], [6.676, 9.703, 20.524], [1.502, 7.814, 24.562], [0.14, 4.318, 23.089], [2.908, 5.051, 19.936], [1.833, 9.293, 20.426], [9.195, 0.815, 24.61], [9.522, 9.569, 22.793], [9.977, 6.032, 19.134], [3.943, 0.809, 24.612], [1.553, 2.574, 22.606], [2.751, 2.327, 18.879], [0.465, 4.182, 20.759], [0.657, 9.8, 18.682], [4.418, 6.181, 20.556], [5.39, 4.317, 23.093], [4.817, 6.446, 18.561], [9.48, 0.285, 19.413], [7.94, 4.063, 19.465], [4.276, 2.567, 22.805], [1.549, 9.566, 22.603], [9.199, 4.316, 24.613], [5.385, 0.815, 23.087], [9.367, 3.361, 16.855], [3.471, 7.801, 17.814], [1.506, 4.317, 24.567], [10.454, 2.154, 19.147], [9.523, 6.068, 22.803], [3.234, 9.56, 18.799], [4.722, 8.687, 16.515], [8.3, 8.33, 14.99], [2.672, 6.234, 14.037], [7.14, 6.047, 14.606], [5.791, 7.85, 20.825], [5.971, 8.121, 10.896], [2.068, 0.3, 12.94], [7.68, 6.705, 18.998], [3.159, 1.027, 14.799], [4.368, 2.943, 11.18], [7.096, 9.791, 16.419], [3.133, 1.32, 10.162], [2.395, 7.021, 16.376], [3.744, 4.14, 17.614], [0.428, 5.731, 15.258], [6.264, 6.114, 12.043], [7.522, 1.857, 16.139], [9.399, 0.391, 17.329], [0.344, 4.369, 11.658]]}, "structure_after_r2SCAN": {"cell_angstrom": [10.5, 10.5, 30.0], "elements": "O O Si O O Si O Si Si O O O Si O O O O O O O O O O Si O O O O O Si Si O Si Si O O O O Si O O O O Si Si O Si Si Si O O Si Si O Si O O O Si O O O Si O Si O O Si O O O Si O O Hf O O O Hf O Hf O O O O O O Hf O O Hf O O O O O Hf O Hf O Hf O Hf O Hf Hf O Hf Hf Hf O Hf O O Hf O O Hf O Hf O Hf O O O O O O O O Hf Hf O Hf O O O O Hf O Hf O O O O O Ac Ac O O Ac O Ac Ac Ac O O O Ac O O Ac O O", "tags": "10111001000001111011110001100110010111100010001010000010110100100001101012122121121112211211112112221122221222212121212211221221111211122221121211111111111111111111", "positions_angstrom": [[7.585, 0.746, 13.739], [4.267, 9.809, 8.989], [6.898, 5.477, 12.744], [9.649, 3.444, 13.974], [9.112, 10.368, 10.737], [1.011, 0.326, 6.942], [6.202, 9.382, 7.069], [6.258, 0.607, 12.812], [4.406, 6.244, 7.411], [1.91, 1.123, 5.841], [3.037, 5.492, 7.802], [6.726, 3.792, 5.381], [10.164, 8.204, 6.829], [1.131, 6.366, 10.159], [0.187, 9.007, 12.286], [5.668, 9.617, 12.917], [8.334, 4.945, 12.301], [7.624, 4.59, 7.799], [8.917, 2.367, 11.821], [8.039, 8.543, 12.35], [5.063, 1.653, 13.198], [6.045, 4.237, 13.503], [8.337, 10.475, 8.059], [10.288, 6.881, 9.371], [7.386, 8.302, 9.108], [1.956, 3.941, 9.579], [2.222, 9.534, 10.678], [5.408, 3.419, 7.663], [9.9, 5.67, 8.365], [5.153, 10.428, 16.832], [1.624, 9.802, 12.18], [10.489, 1.35, 7.648], [3.357, 1.663, 6.367], [1.491, 4.921, 10.805], [8.288, 2.269, 6.728], [-0.148, 9.04, 16.068], [2.708, 5.039, 11.852], [8.455, 7.294, 16.719], [9.305, 8.868, 11.42], [9.252, 4.658, 5.877], [2.946, 2.609, 7.648], [0.332, 9.541, 6.216], [2.537, 9.028, 13.267], [2.288, 4.052, 7.977], [7.985, 3.82, 6.409], [8.599, 2.178, 9.363], [8.34, 1.316, 10.764], [4.647, 9.438, 7.448], [2.831, 10.5, 9.51], [0.233, 6.815, 6.194], [1.908, 10.267, 8.166], [6.268, 4.406, 8.652], [8.918, 1.454, 7.966], [4.84, 5.424, 6.045], [-0.003, 10.491, 16.797], [10.433, 8.205, 8.443], [4.283, 5.858, 14.918], [6.263, 3.795, 10.104], [7.622, 9.087, 7.723], [9.411, 7.469, 10.58], [4.16, 0.255, 6.595], [5.475, 5.844, 8.619], [9.436, 3.758, 12.404], [4.175, 7.852, 7.201], [10.364, 5.351, 6.833], [8.543, 8.26, 6.67], [1.026, 4.237, 6.976], [5.734, 5.229, 14.839], [4.256, 1.298, 16.791], [4.233, 2.712, 5.451], [6.773, 0.954, 11.221], [5.255, 3.833, 6.066], [0.974, 0.97, 16.035], [6.457, 1.224, 24.305], [6.324, 3.215, 20.117], [6.46, 4.723, 24.315], [1.206, 1.222, 24.306], [8.014, 9.423, 19.48], [2.502, 9.964, 23.937], [2.13, 3.671, 15.27], [9.52, 4.353, 18.506], [9.228, 2.972, 22.546], [5.095, 1.255, 20.686], [5.997, 4.373, 16.159], [0.683, 5.026, 17.378], [8.899, 8.224, 24.358], [6.506, 6.47, 22.354], [1.15, 2.662, 20.215], [7.485, 1.5, 19.925], [6.502, 9.974, 22.348], [0.91, 6.583, 20.099], [-0.058, 0.955, 20.728], [2.669, 7.987, 20.504], [5.446, 10.278, 18.447], [6.506, 2.98, 22.352], [1.257, 7.787, 18.427], [0.239, 4.159, 15.515], [1.254, 6.468, 22.354], [2.504, 2.968, 23.94], [6.458, 8.225, 24.307], [3.791, 1.328, 18.981], [5.096, 2.956, 18.658], [7.754, 9.97, 23.932], [3.974, 9.966, 22.546], [-0.16, 1.222, 22.832], [7.755, 2.97, 23.936], [2.438, 1.068, 20.508], [7.754, 6.471, 23.939], [2.503, 6.466, 23.941], [-0.161, 8.221, 22.833], [3.648, 8.218, 24.364], [0.032, 7.098, 16.855], [3.652, 4.716, 24.366], [5.169, 4.848, 20.732], [5.088, 8.218, 22.836], [0.05, 8.32, 20.764], [3.977, 6.468, 22.553], [6.33, 10.114, 20.26], [1.206, 8.218, 24.309], [-0.157, 4.721, 22.836], [2.596, 5.496, 19.624], [1.498, 9.718, 20.15], [8.899, 1.218, 24.357], [9.226, 9.972, 22.54], [9.68, 6.415, 18.868], [3.647, 1.213, 24.359], [1.257, 2.978, 22.352], [2.41, 2.788, 18.67], [0.161, 4.59, 20.533], [0.341, 10.245, 18.424], [4.098, 6.574, 20.287], [5.093, 4.72, 22.84], [4.569, 6.886, 18.308], [9.114, 0.667, 19.144], [7.639, 4.485, 19.248], [3.979, 2.97, 22.552], [1.252, 9.969, 22.35], [8.902, 4.719, 24.36], [5.088, 1.218, 22.834], [9.062, 3.71, 16.668], [3.146, 8.185, 17.618], [1.21, 4.72, 24.314], [10.111, 2.527, 18.912], [9.227, 6.471, 22.55], [2.905, 9.957, 18.609], [4.224, 9.22, 16.262], [7.833, 8.817, 14.718], [2.316, 6.72, 13.817], [6.886, 6.322, 14.244], [5.454, 8.256, 20.616], [5.867, 8.365, 10.833], [1.606, 0.819, 12.627], [7.354, 7.069, 18.766], [2.858, 0.97, 14.596], [4.357, 3.106, 11.281], [6.527, 10.481, 16.052], [3.267, 1.392, 10.109], [2.194, 7.198, 16.216], [3.459, 4.493, 17.208], [0.137, 6.071, 14.996], [5.958, 6.204, 11.722], [7.423, 2.322, 15.538], [9.004, 0.673, 17.062], [0.224, 4.31, 11.618]]}, "run_times": ["melt and quench of 2 cells with the learned potential PET-MAD, 64 runs (164 atoms): 2,915 to 5,634 s each on 4 vCPUs (AMD EPYC, Intel Xeon).", "r²SCAN relaxation, 128 runs (164 atoms): 361 to 2,056 s each on 16 vCPUs (AMD EPYC, Intel Xeon).", "HSE06 single point, 4 runs (164 atoms): 862 to 1,192 s each on 16 vCPUs (AMD EPYC)."]}